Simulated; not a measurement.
{"formula": "K3Au3Sb2", "space_group": "R-3m", "property": "Mössbauer parameters", "of": {"nucleus": "121Sb"}, "method": {"name": "r²SCAN+rVV10", "program": "dft", "known_error": "In our tests its isomer shifts missed 16 measured ones by 0.5 mm/s on average, and its quadrupole couplings missed 83 measured ones of various elements, three of them Sb's, by 10% in the median."}, "notes": ["The parameters are for atoms at rest. Velocities are for the γ ray of 37.13 keV. The coupling is eQVzz, for the ground level's tabulated quadrupole moment Q of −543 mb (Stone, IAEA, INDC(NDS)-0833, 2021).", "The isomer shift is against InSb, from the density at the nucleus by a straight line that is fitted to the measured shifts of 16 sites. In our tests that line put InSb itself at +0.47 mm/s, and not at zero. How well it ranks similar crystals hasn't been tested.", "Spin–orbit coupling is left out, which can move the gradients at and beside Au and Sb. In our tests it moved some heavy elements' by next to nothing, and Bi's in Bi₂Se₃ by over half.", "The remaining notes are on the crystal's structure and ground state.", "Without spin–orbit coupling, a narrow gap in r²SCAN+rVV10 of a compound of Sb, Te, Hg or Tl can be too wide as well as too narrow.", "With spin–orbit coupling a gap in r²SCAN+rVV10 is usually too narrow, so it needn't be nearer the real one than the gap without."], "structure": {"cell": {"a": 6.154, "c": 21.542}, "sites": [["K", "3a", 0, 0, 0], ["K", "6c", 0, 0, 0.4204], ["Au", "9d", 0.5, 0, 0.5], ["Sb", "6c", 0, 0, 0.2599]], "relaxed_in": "r²SCAN+rVV10", "starting_structure": "a measured one from the Crystallography Open Database"}, "values": {"sites": {"Sb": {"isomer_shift_mm_per_s": 0.73, "quadrupole_coupling_mm_per_s": -1.65, "Vzz_1e21_V_per_m2": 3.76, "asymmetry": 0, "Vzz_axis": "along c"}}}, "ground_state": {"method": "r²SCAN+rVV10", "program": "dft", "energy_above_hull_meV_per_atom": 0, "magnetic_order": "none"}, "notes_on_the_results": {"notes": ["By Löwdin's projections, Sb's valence shell holds 1.73 s and 4.20 p electrons, of which the p orbital along the axis of Vzz holds 1.35 electrons, and the two across it 1.43 each on average. These counts move charge from anions to cations, so they compare only between sites with like neighbours, and to about 0.03 electron. In our tests an imbalance of under 0.2 electron followed the gradient poorly. In a few test crystals an s electron was worth about −19 mm/s of shift, and a p electron +1."]}, "run_times": {"this_property": ["r²SCAN+rVV10 single point with electric field gradients (8 atoms, 196 k-points): 14 s on 4 vCPUs (AMD EPYC).", "r²SCAN+rVV10 single point (8 atoms, 196 k-points): 15 s on 4 vCPUs (AMD EPYC).", "Together these used 1.9 vCPU-minutes."]}}